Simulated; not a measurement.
{"formula": "Tb6Co2Ga", "space_group": "Immm", "property": "magnetic ground state among collinear orders", "method": {"name": "r²SCAN", "program": "our DFT code", "known_error": "On metals of V to Ni other than oxides and halides in our tests, it told rightly whether a magnet has a net moment or is an antiferromagnet in 82 of 96, made strong magnets' net moments 14% too large on average, and gave moments to 13 of 22 that have no magnetic order. Its competing phases and elements may have used any of our builds. Put on one zero, their energies agreed within 0.13 meV per atom in nine of ten, but about one magnetic run in fifty ended in another state."}, "notes": ["The moments are spins alone, and a site's is that within a sphere whose radius is about 0.4 of its atom's shortest bond.", "A label such as Tb1 counts that element's sites, in the structure's order.", "Tb is calculated as trivalent, with its 4f electrons held in the core, so their moment and levels are left out. Its PAW file is pslibrary's, regenerated with an added f projector that was set by agreement with VASP.", "r²SCAN puts the magnetic metals Cr, Fe and Co too low in energy beside many of their compounds, so one that has been made can seem unstable, most of all where that element is among its competing phases.", "Plain r²SCAN's moments in the antiferromagnetic metals that we tested were about right where the measured ones are large, but 1 to 2 μB too high where those are about 2 μB or less. Plain r²SCAN also gives moments, small or large, to many metals that have no magnetic order."], "caution": "Some of these results are doubtful; see the notes after them.", "structure": {"cell": {"a": 9.237, "b": 9.651, "c": 9.828}, "sites": [["Tb", "8l", 0, 0.3047, 0.2389], ["Tb", "8m", 0.1874, 0, 0.1724], ["Tb", "8n", 0.28, 0.3211, 0], ["Co", "4g", 0, 0.1639, 0], ["Co", "4i", 0, 0, 0.3881], ["Ga", "2b", 0, 0.5, 0.5], ["Ga", "2d", 0.5, 0, 0.5]], "relaxed_in": "r²SCAN", "starting_structure": "a calculated one from the Materials Project"}, "values": {"magnetic_order_without_4f_moments": "antiferromagnetic", "kind_of_order_is_decided_in_this_method": true, "net_moment_without_4f_moments_μB_per_formula_unit": 0.0, "site_moments_without_4f_moments_μB": {"Tb1": [0.1, -0.1], "Tb2": [0.09, -0.09], "Co1": [0.89, -0.89], "Co2": [0.82, -0.82]}, "list_of_orders": [{"order": "the ground state's order (spins opposed in none of the Co2–Co2 pairs at 2.20 Å, none of the Co1–Co1 pairs at 3.13 Å, none of the Co1–Co2 pairs at 4.10 Å and all at 5.76 Å)", "energy_meV_per_magnetic_atom": -12.7}, {"order": "spins opposed in none of the Co2–Co2 pairs at 2.20 Å, none of the Co1–Co1 pairs at 3.13 Å, none of the Co1–Co2 pairs at 4.10 Å and half at 5.76 Å", "energy_meV_per_magnetic_atom": -8.1}, {"order": "spins opposed in none of the Co2–Co2 pairs at 2.20 Å, none of the Co1–Co1 pairs at 3.13 Å, all of the Co1–Co2 pairs at 4.10 Å and half at 5.76 Å", "energy_meV_per_magnetic_atom": -6.8}, {"order": "spins opposed in all of the Co2–Co2 pairs at 2.20 Å, none of the Co1–Co1 pairs at 3.13 Å, all of the Co1–Co2 pairs at 4.10 Å and half at 5.76 Å (0.2 to 0.8 μB on Co)", "energy_meV_per_magnetic_atom": -3.4}, {"order": "parallel spins on Co1 and Co2 (0.5 μB on Co)", "energy_meV_per_magnetic_atom": 0}]}, "ground_state": {"method": "r²SCAN", "program": "our DFT code", "energy_above_hull_meV_per_atom": 12}, "notes_on_the_results": {"notes": ["By their coarse meshes of k-points, the list's energies can be several meV off.", "Spins are parallel out to 4.13 Å, and opposed in all of the Co1–Co2 pairs at 5.75 Å and in none at 6.22 Å. The spins form alternating (100) layers, 4.6 Å apart.", "This is the lowest state found from 19 collinear starts. The list's distances and energies, per Co, are from rougher runs with fewer k-points, on the structure relaxed from parallel spins. With the two compared states relaxed and with the full k-points, this state lies 15.3 meV per Co below the state whose large Co spins are parallel. The list leaves out further states, from −4.3 up."]}}